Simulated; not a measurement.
{"series": "Ions by the loss of OH from M(OH)(Me-amd), in the gas", "what_changes": "the central atom, M", "about": "These values are gathered from the members' own records, and the series may have further members that aren't given here. A pair of members is compared in the methods that have both. The methods disagree on it if two put it in opposite orders, each by more than any stated margin, and it's otherwise too close to tell if one is within that margin. Signs are counted likewise. A percentage is null where the mean size is within the margin. Agreement between methods doesn't show that they're right.", "quantities": [{"quantity": "the threshold at 0 K of dissociative attachment, with the electron on what is lost, in eV", "methods_and_checks": ["A threshold is the least energy that an electron has to bring for the parts at rest, with no barrier or resonance calculated, and a negative one means that the step gives out energy. Single points in PySCF, in a triple-zeta basis with diffuse functions (quadruple zeta for CCSD(T)), on ωB97X-D3(BJ) structures, with a shared spin–orbit shift and, unless the value is vertical, zero-point energy. A member may never have been made. Each ion has the lowest form that any start reached. Other isomers weren't searched for, and may lie lower. Thresholds of attachment aren't checked against measurements."], "members": [{"member": "e⁻ + Mg(OH)(Me-amd) → Mg(Me-amd) + OH⁻", "ωB97M-V": 3.26, "PBE0-D3(BJ)": 3.08, "r²SCAN-D4": 3.1, "B2GP-PLYP-D3(BJ)": 3.16, "CCSD(T)": 3.2}, {"member": "e⁻ + Mn(OH)(Me-amd) → Mn(Me-amd) + OH⁻", "ωB97M-V": 2.79, "PBE0-D3(BJ)": 2.71, "r²SCAN-D4": 2.69, "B2GP-PLYP-D3(BJ)": 2.68}, {"member": "e⁻ + Fe(OH)(Me-amd) → Fe(Me-amd) + OH⁻", "note": "The quartet of Fe(Me-amd) lies too close to its sextet to be sure of its spin.", "ωB97M-V": 3.13, "PBE0-D3(BJ)": 3.01, "r²SCAN-D4": 3.05, "B2GP-PLYP-D3(BJ)": 2.97}, {"member": "e⁻ + Ni(OH)(Me-amd) → Ni(Me-amd) + OH⁻", "ωB97M-V": 2.17, "PBE0-D3(BJ)": 2.3, "r²SCAN-D4": 2.5, "B2GP-PLYP-D3(BJ)": 1.69}, {"member": "e⁻ + Pd(OH)(Me-amd) → Pd(Me-amd) + OH⁻", "ωB97M-V": 1.14, "PBE0-D3(BJ)": 1.33, "r²SCAN-D4": 1.57, "B2GP-PLYP-D3(BJ)": 1.31}, {"member": "e⁻ + Pt(OH)(Me-amd) → Pt(Me-amd) + OH⁻", "ωB97M-V": 2.4, "PBE0-D3(BJ)": 2.57, "r²SCAN-D4": 2.74, "B2GP-PLYP-D3(BJ)": 2.53}, {"member": "e⁻ + Cu(OH)(Me-amd) → Cu(Me-amd) + OH⁻", "ωB97M-V": 1.46, "PBE0-D3(BJ)": 1.7, "r²SCAN-D4": 1.97, "B2GP-PLYP-D3(BJ)": 0.87}, {"member": "e⁻ + Zn(OH)(Me-amd) → Zn(Me-amd) + OH⁻", "ωB97M-V": 2.55, "PBE0-D3(BJ)": 2.53, "r²SCAN-D4": 2.5, "B2GP-PLYP-D3(BJ)": 2.51}, {"member": "e⁻ + Ge(OH)(Me-amd) → Ge(Me-amd) + OH⁻", "ωB97M-V": 2.45, "PBE0-D3(BJ)": 2.4, "r²SCAN-D4": 2.38, "B2GP-PLYP-D3(BJ)": 2.39, "CCSD(T)": 2.4}, {"member": "e⁻ + Sn(OH)(Me-amd) → Sn(Me-amd) + OH⁻", "ωB97M-V": 2.23, "PBE0-D3(BJ)": 2.2, "r²SCAN-D4": 2.21, "B2GP-PLYP-D3(BJ)": 2.17, "CCSD(T)": 2.19}], "agreement": {"margin": 0.05, "all methods": {"on_each_member's_sign": {"agree": 10, "disagree": 0}, "on_each_pair's_order": {"agree": 37, "disagree": 4, "too_close_to_tell": 4}}, "PBE0-D3(BJ) against ωB97M-V": {"on_each_member's_sign": {"agree": 10, "disagree": 0}, "on_each_pair's_order": {"agree": 42, "disagree": 1, "too_close_to_tell": 2}, "mean_difference": 0.025, "mean_absolute_difference_as_percent_of_the_mean_size": 5.1, "mean_absolute_difference_in_changes_between_members_as_percent_of_their_mean_size": 22.2}, "r²SCAN-D4 against ωB97M-V": {"on_each_member's_sign": {"agree": 10, "disagree": 0}, "on_each_pair's_order": {"agree": 38, "disagree": 3, "too_close_to_tell": 4}, "mean_difference": 0.113, "mean_absolute_difference_as_percent_of_the_mean_size": 8.9, "mean_absolute_difference_in_changes_between_members_as_percent_of_their_mean_size": 37.5}, "B2GP-PLYP-D3(BJ) against ωB97M-V": {"on_each_member's_sign": {"agree": 10, "disagree": 0}, "on_each_pair's_order": {"agree": 42, "disagree": 1, "too_close_to_tell": 2}, "mean_difference": -0.13, "mean_absolute_difference_as_percent_of_the_mean_size": 8.1, "mean_absolute_difference_in_changes_between_members_as_percent_of_their_mean_size": 34.1}, "CCSD(T) against ωB97M-V": {"on_each_member's_sign": {"agree": 3, "disagree": 0}, "on_each_pair's_order": {"agree": 3, "disagree": 0}, "mean_difference": -0.05, "mean_absolute_difference_as_percent_of_the_mean_size": 1.9, "mean_absolute_difference_in_changes_between_members_as_percent_of_their_mean_size": 1.9}}}, {"quantity": "the threshold at 0 K of dissociative ionisation, in eV", "methods_and_checks": ["A threshold is the least energy that an electron has to bring for the parts at rest, with no barrier or resonance calculated, and a negative one means that the step gives out energy. Single points in PySCF, in a triple-zeta basis with diffuse functions (quadruple zeta for CCSD(T)), on ωB97X-D3(BJ) structures, with a shared spin–orbit shift and, unless the value is vertical, zero-point energy. A member may never have been made. Each ion has the lowest form that any start reached. Other isomers weren't searched for, and may lie lower. The check that follows covers only the members that are marked as within it. On 16 measured thresholds of dissociative ionisation (of halomethanes, three hydrides and three carbonyls), ωB97M-V is off by a mean of 0.25 eV (2.1%), which passes the limit of 3% that was set beforehand, as do its trends."], "members": [{"member": "e⁻ + Mg(OH)(Me-amd) → Mg(Me-amd)⁺ + OH + 2 e⁻", "ωB97M-V": 10.64, "PBE0-D3(BJ)": 10.53, "r²SCAN-D4": 10.59, "B2GP-PLYP-D3(BJ)": 10.67, "CCSD(T)": 10.76}, {"member": "e⁻ + Mn(OH)(Me-amd) → Mn(Me-amd)⁺ + OH + 2 e⁻", "ωB97M-V": 10.37, "PBE0-D3(BJ)": 10.24, "r²SCAN-D4": 10.32, "B2GP-PLYP-D3(BJ)": 10.35}, {"member": "e⁻ + Fe(OH)(Me-amd) → Fe(Me-amd)⁺ + OH + 2 e⁻", "ωB97M-V": 10.57, "PBE0-D3(BJ)": 10.44, "r²SCAN-D4": 10.49, "B2GP-PLYP-D3(BJ)": 10.58}, {"member": "e⁻ + Ni(OH)(Me-amd) → Ni(Me-amd)⁺ + OH + 2 e⁻", "ωB97M-V": 10.28, "PBE0-D3(BJ)": 10.11, "r²SCAN-D4": 10.18, "B2GP-PLYP-D3(BJ)": 9.9}, {"member": "e⁻ + Pd(OH)(Me-amd) → Pd(Me-amd)⁺ + OH + 2 e⁻", "ωB97M-V": 9.5, "PBE0-D3(BJ)": 9.47, "r²SCAN-D4": 9.6, "B2GP-PLYP-D3(BJ)": 9.43}, {"member": "e⁻ + Pt(OH)(Me-amd) → Pt(Me-amd)⁺ + OH + 2 e⁻", "ωB97M-V": 10.34, "PBE0-D3(BJ)": 10.31, "r²SCAN-D4": 10.46, "B2GP-PLYP-D3(BJ)": 10.35}, {"member": "e⁻ + Cu(OH)(Me-amd) → Cu(Me-amd)⁺ + OH + 2 e⁻", "ωB97M-V": 9.97, "PBE0-D3(BJ)": 9.98, "r²SCAN-D4": 10.24, "B2GP-PLYP-D3(BJ)": 9.54}, {"member": "e⁻ + Zn(OH)(Me-amd) → Zn(Me-amd)⁺ + OH + 2 e⁻", "ωB97M-V": 10.79, "PBE0-D3(BJ)": 10.67, "r²SCAN-D4": 10.78, "B2GP-PLYP-D3(BJ)": 10.75}, {"member": "e⁻ + Ge(OH)(Me-amd) → Ge(Me-amd)⁺ + OH + 2 e⁻", "ωB97M-V": 9.77, "PBE0-D3(BJ)": 9.73, "r²SCAN-D4": 9.87, "B2GP-PLYP-D3(BJ)": 9.79, "CCSD(T)": 9.89}, {"member": "e⁻ + Sn(OH)(Me-amd) → Sn(Me-amd)⁺ + OH + 2 e⁻", "ωB97M-V": 9.55, "PBE0-D3(BJ)": 9.46, "r²SCAN-D4": 9.6, "B2GP-PLYP-D3(BJ)": 9.51, "CCSD(T)": 9.62}], "agreement": {"margin": 0.05, "all methods": {"on_each_member's_sign": {"agree": 10, "disagree": 0}, "on_each_pair's_order": {"agree": 39, "disagree": 2, "too_close_to_tell": 4}}, "PBE0-D3(BJ) against ωB97M-V": {"on_each_member's_sign": {"agree": 10, "disagree": 0}, "on_each_pair's_order": {"agree": 43, "disagree": 0, "too_close_to_tell": 2}, "mean_difference": -0.084, "mean_absolute_difference_as_percent_of_the_mean_size": 0.8, "mean_absolute_difference_in_changes_between_members_as_percent_of_their_mean_size": 12.6}, "r²SCAN-D4 against ωB97M-V": {"on_each_member's_sign": {"agree": 10, "disagree": 0}, "on_each_pair's_order": {"agree": 41, "disagree": 1, "too_close_to_tell": 3}, "mean_difference": 0.035, "mean_absolute_difference_as_percent_of_the_mean_size": 0.9, "mean_absolute_difference_in_changes_between_members_as_percent_of_their_mean_size": 24.4}, "B2GP-PLYP-D3(BJ) against ωB97M-V": {"on_each_member's_sign": {"agree": 10, "disagree": 0}, "on_each_pair's_order": {"agree": 41, "disagree": 1, "too_close_to_tell": 3}, "mean_difference": -0.091, "mean_absolute_difference_as_percent_of_the_mean_size": 1.0, "mean_absolute_difference_in_changes_between_members_as_percent_of_their_mean_size": 30.7}, "CCSD(T) against ωB97M-V": {"on_each_member's_sign": {"agree": 3, "disagree": 0}, "on_each_pair's_order": {"agree": 3, "disagree": 0}, "mean_difference": 0.103, "mean_absolute_difference_as_percent_of_the_mean_size": 1.0, "mean_absolute_difference_in_changes_between_members_as_percent_of_their_mean_size": 4.6}}}, {"quantity": "the threshold at 0 K of dissociative attachment, with the electron on what remains, in eV", "methods_and_checks": ["A threshold is the least energy that an electron has to bring for the parts at rest, with no barrier or resonance calculated, and a negative one means that the step gives out energy. Single points in PySCF, in a triple-zeta basis with diffuse functions (quadruple zeta for CCSD(T)), on ωB97X-D3(BJ) structures, with a shared spin–orbit shift and, unless the value is vertical, zero-point energy. A member may never have been made. Each ion has the lowest form that any start reached. Other isomers weren't searched for, and may lie lower. Thresholds of attachment aren't checked against measurements."], "members": [{"member": "e⁻ + Mg(OH)(Me-amd) → Mg(Me-amd)⁻ + OH", "ωB97M-V": 4.41, "PBE0-D3(BJ)": 4.2, "r²SCAN-D4": 4.31, "B2GP-PLYP-D3(BJ)": 4.49, "CCSD(T)": 4.43}, {"member": "e⁻ + Mn(OH)(Me-amd) → Mn(Me-amd)⁻ + OH", "ωB97M-V": 4.06, "PBE0-D3(BJ)": 4.08, "r²SCAN-D4": 4.09, "B2GP-PLYP-D3(BJ)": 4.15}, {"member": "e⁻ + Fe(OH)(Me-amd) → Fe(Me-amd)⁻ + OH", "ωB97M-V": 4.32, "PBE0-D3(BJ)": 4.25, "r²SCAN-D4": 4.17, "B2GP-PLYP-D3(BJ)": 4.47}, {"member": "e⁻ + Ni(OH)(Me-amd) → Ni(Me-amd)⁻ (rearranged) + OH", "note": "Ni(Me-amd)⁻ has 1 stretched or broken Ni–N bond (4.16 Å). So this value isn't comparable with an intact ion's. In ωB97M-V, Ni(Me-amd)⁻ is a mixture of spins (⟨S²⟩ is 0.87, against 0.00 for a pure singlet), and no energy is corrected for that. The run of Ni(Me-amd)⁻ with spin–orbit coupling didn't converge in its own spin, so its values lack that shift.", "ωB97M-V": 3.44, "PBE0-D3(BJ)": 3.4, "r²SCAN-D4": 3.56, "B2GP-PLYP-D3(BJ)": 3.05}, {"member": "e⁻ + Pd(OH)(Me-amd) → Pd(Me-amd)⁻ (rearranged) + OH", "note": "Pd(Me-amd)⁻ has 1 stretched or broken Pd–N bond (4.31 Å). So this value isn't comparable with an intact ion's.", "ωB97M-V": 1.64, "PBE0-D3(BJ)": 1.76, "r²SCAN-D4": 1.95, "B2GP-PLYP-D3(BJ)": 1.62}, {"member": "e⁻ + Pt(OH)(Me-amd) → Pt(Me-amd)⁻ (rearranged) + OH", "note": "Pt(Me-amd)⁻ has 1 stretched or broken Pt–N bond (4.16 Å). So this value isn't comparable with an intact ion's.", "ωB97M-V": 2.36, "PBE0-D3(BJ)": 2.35, "r²SCAN-D4": 2.42, "B2GP-PLYP-D3(BJ)": 2.25}, {"member": "e⁻ + Cu(OH)(Me-amd) → Cu(Me-amd)⁻ (rearranged) + OH", "note": "Cu(Me-amd)⁻ has 1 stretched or broken Cu–N bond (4.17 Å). So this value isn't comparable with an intact ion's. The double hybrid lies 0.60 eV outside the other functionals' range for this value. Either side may be wrong, as where one determinant describes a species badly.", "ωB97M-V": 2.36, "PBE0-D3(BJ)": 2.36, "r²SCAN-D4": 2.47, "B2GP-PLYP-D3(BJ)": 1.75}, {"member": "e⁻ + Zn(OH)(Me-amd) → Zn(Me-amd)⁻ (rearranged) + OH", "note": "Zn(Me-amd)⁻ has 1 stretched or broken Zn–N bond (4.43 Å). So this value isn't comparable with an intact ion's.", "ωB97M-V": 2.89, "PBE0-D3(BJ)": 2.83, "r²SCAN-D4": 2.84, "B2GP-PLYP-D3(BJ)": 2.92}, {"member": "e⁻ + Ge(OH)(Me-amd) → Ge(Me-amd)⁻ (rearranged) + OH", "note": "Ge(Me-amd)⁻ has 1 stretched or broken Ge–N bond (4.23 Å). So this value isn't comparable with an intact ion's.", "ωB97M-V": 4.18, "PBE0-D3(BJ)": 3.99, "r²SCAN-D4": 3.94, "B2GP-PLYP-D3(BJ)": 4.17, "CCSD(T)": 4.11}, {"member": "e⁻ + Sn(OH)(Me-amd) → Sn(Me-amd)⁻ (rearranged) + OH", "note": "Sn(Me-amd)⁻ has 1 stretched or broken Sn–N bond (3.16 Å). So this value isn't comparable with an intact ion's. The methods disagree on the spin of Sn(Me-amd)⁻: the singlet is lower in B2GP-PLYP-D3(BJ), by up to 0.02 eV. The relaxed Sn(Me-amd)⁻ is taken as the triplet in every method.", "ωB97M-V": 3.88, "PBE0-D3(BJ)": 3.66, "r²SCAN-D4": 3.64, "B2GP-PLYP-D3(BJ)": 3.88, "CCSD(T)": 3.86}], "agreement": {"margin": 0.05, "all methods": {"on_each_member's_sign": {"agree": 10, "disagree": 0}, "on_each_pair's_order": {"agree": 42, "disagree": 1, "too_close_to_tell": 2}}, "PBE0-D3(BJ) against ωB97M-V": {"on_each_member's_sign": {"agree": 10, "disagree": 0}, "on_each_pair's_order": {"agree": 42, "disagree": 1, "too_close_to_tell": 2}, "mean_difference": -0.066, "mean_absolute_difference_as_percent_of_the_mean_size": 2.8, "mean_absolute_difference_in_changes_between_members_as_percent_of_their_mean_size": 11.3}, "r²SCAN-D4 against ωB97M-V": {"on_each_member's_sign": {"agree": 10, "disagree": 0}, "on_each_pair's_order": {"agree": 43, "disagree": 1, "too_close_to_tell": 1}, "mean_difference": -0.015, "mean_absolute_difference_as_percent_of_the_mean_size": 4.2, "mean_absolute_difference_in_changes_between_members_as_percent_of_their_mean_size": 18.0}, "B2GP-PLYP-D3(BJ) against ωB97M-V": {"on_each_member's_sign": {"agree": 10, "disagree": 0}, "on_each_pair's_order": {"agree": 42, "disagree": 0, "too_close_to_tell": 3}, "mean_difference": -0.079, "mean_absolute_difference_as_percent_of_the_mean_size": 4.4, "mean_absolute_difference_in_changes_between_members_as_percent_of_their_mean_size": 21.9}, "CCSD(T) against ωB97M-V": {"on_each_member's_sign": {"agree": 3, "disagree": 0}, "on_each_pair's_order": {"agree": 3, "disagree": 0}, "mean_difference": -0.0233, "mean_absolute_difference_as_percent_of_the_mean_size": 0.9, "mean_absolute_difference_in_changes_between_members_as_percent_of_their_mean_size": 17.0}}}]}